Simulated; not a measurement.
{"formula": "KAgSO4", "space_group": "P31c", "property": "Bader charges", "method": {"name": "r²SCAN, with Bader's analysis of the density", "program": "our DFT code", "known_error": "In our tests on over 100 crystals, our DFT code's and VASP's mean charges of an element differed by 0.01 e in the median, and by about 0.3 e at most, in perchlorates, where our DFT code's match a calculation with all the electrons."}, "notes": ["A Bader charge is not an oxidation state: in a salt it's usually smaller, and in an alloy it also counts how the atoms share the space.", "Our own script averages the atoms' charges, and gives any maximum of the density on a bond between two like atoms of a non-metal or metalloid to those atoms.", "The remaining notes are on the crystal's structure and ground state.", "r²SCAN puts Cu's and Ag's filled d levels too high, so such a compound's gap is typically 0.8 to 1.5 eV too narrow, and can close."], "structure": {"cell": {"a": 5.429, "c": 8.871}, "sites": [["K", "2a", 0, 0, 0], ["Ag", "2b", "1/3", "2/3", 0.2355], ["S", "2b", "1/3", "2/3", 0.7977], ["O", "2b", "1/3", "2/3", 0.9639], ["O", "6c", 0.115, 0.3812, 0.7414]], "relaxed_in": "r²SCAN", "starting_structure": "a calculated one, made by putting other elements into a structure from the Materials Project or the Crystallography Open Database and relaxing it with the learned potential PET-OMat"}, "values": {"mean_charges_e": {"K": 0.9, "Ag": 0.72, "S": 4.04, "O": -1.42}, "mean_basin_volumes_Å3": {"K": 20.6, "Ag": 22.3, "S": 3.6, "O": 16.2}}, "ground_state": {"method": "r²SCAN", "program": "our DFT code", "energy_above_hull_meV_per_atom": 29, "magnetic_order": "none"}, "run_times": {"this_property": ["Our DFT code, r²SCAN single point with Bader charges (14 atoms, 245 k-points): 42 s on 4 vCPUs (Intel Xeon)."]}}